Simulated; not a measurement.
{"formula": "Sr2PbCdCl8", "space_group": "P2/m", "property": "electric field gradients and quadrupole couplings", "method": {"name": "r²SCAN+rVV10", "program": "dft", "known_error": "In our tests on 74 crystals, 83 quadrupole couplings of various elements lay typically 10% from the measured ones, and within 25% four times in five, though small ones can be far off."}, "notes": ["The gradients are for atoms at rest. Vzz is the tensor's principal value of largest size. A coupling is the size of eQVzz/h, for the isotope's tabulated quadrupole moment Q (Stone, IAEA, INDC(NDS)-0833, 2021). A site's number counts its element's sites in the structure's order.", "Spin–orbit coupling is left out, which can move the gradients at and beside Pb. In our tests it moved some heavy elements' by next to nothing, and Bi's in Bi₂Se₃ by over half.", "We haven't compared a gradient at Pb with measurement, so the known error doesn't cover it.", "The remaining notes are on the crystal's structure and ground state.", "Without spin–orbit coupling, the gap in r²SCAN+rVV10 of a halide of Tl or Pb is typically about 10% too narrow.", "With spin–orbit coupling a gap in r²SCAN+rVV10 is usually too narrow, so it needn't be nearer the real one than the gap without."], "structure": {"cell": {"a": 6.376, "b": 8.621, "c": 6.487, "beta": 90.48}, "sites": [["Sr", "2i", 0, 0.258, 0], ["Pb", "1g", 0.5, 0, 0.5], ["Cd", "1h", 0.5, 0.5, 0.5], ["Cl", "2m", 0.2478, 0, 0.136], ["Cl", "2n", 0.2619, 0.5, 0.1647], ["Cl", "4o", 0.2656, 0.2698, 0.6409]], "relaxed_in": "r²SCAN+rVV10", "starting_structure": "a calculated one from the Alexandria database"}, "values": {"sites": {"Sr": {"Vzz_1e21_V_per_m2": 2.01, "asymmetry": 0.43, "isotope": "87Sr", "quadrupole_coupling_size_MHz": 14.8, "highest_NQR_line_MHz": 2.43}, "Pb": {"Vzz_1e21_V_per_m2": 10.8, "asymmetry": 0.12}, "Cd": {"Vzz_1e21_V_per_m2": 2.23, "asymmetry": 0.42}, "Cl1": {"Vzz_1e21_V_per_m2": 4.54, "asymmetry": 0.71, "Vzz_axis": "towards a neighbouring Pb", "isotope": "35Cl", "quadrupole_coupling_size_MHz": 8.97, "highest_NQR_line_MHz": 4.85}, "Cl2": {"Vzz_1e21_V_per_m2": 7.77, "asymmetry": 0.55, "Vzz_axis": "towards a neighbouring Cd", "isotope": "35Cl", "quadrupole_coupling_size_MHz": 15.3, "highest_NQR_line_MHz": 8.05}, "Cl3": {"Vzz_1e21_V_per_m2": -7.36, "asymmetry": 0.69, "Vzz_axis": "at 87° to its shortest bond (to Cd)", "isotope": "35Cl", "quadrupole_coupling_size_MHz": 14.5, "highest_NQR_line_MHz": 7.82}}}, "ground_state": {"method": "r²SCAN+rVV10", "program": "dft", "energy_above_hull_meV_per_atom": 72, "magnetic_order": "none"}, "notes_on_the_results": {"notes": ["By Löwdin's projections, Cl1's p orbital along the axis of Vzz holds 1.76 electrons, and the two across it 1.87 each on average; Cl2's p orbital along the axis of Vzz holds 1.80 electrons, and the two across it 1.88 each on average; Cl3's p orbital along the axis of Vzz holds 1.93 electrons, and the two across it 1.82 each on average. These counts move charge from anions to cations, so they compare only between sites with like neighbours, and to about 0.03 electron. In our tests an imbalance of under 0.2 electron followed the gradient poorly."]}, "run_times": {"this_property": ["r²SCAN+rVV10 single point with electric field gradients (12 atoms, 96 k-points): 10 s on 16 vCPUs (Intel Xeon).", "r²SCAN+rVV10 single point (12 atoms, 96 k-points): 18 s on 16 vCPUs (Intel Xeon).", "Together these used 7.5 vCPU-minutes."]}}